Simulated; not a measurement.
{"formula": "YGeF7", "space_group": "P2_1", "property": "refractive index and optical absorption", "method": {"name": "r²SCAN by independent particles, moved to HSE06's gap, without excitons, local fields, phonons or spin–orbit coupling", "program": "dft", "known_error": "In our tests on 54 crystals with direct gaps over 1.2 eV, it missed the refractive index measured below the gap by 3% on average, while Abbe numbers were about a quarter too high, and absorption near the edge was often only half the measured."}, "notes": ["The onsets rest on HSE06's gap, which is too narrow in such halides, and leave out excitons, which lower a real edge and so take back part of that error. In our tests on five, that gap lay from 1.5 eV under the measured edge of absorption to 0.3 above it.", "The remaining notes are on the crystal's structure and ground state.", "The gap of a halide in r²SCAN is typically 25 to 35% too narrow, by our tests."], "values": {"refractive_index_at_long_wavelengths": 1.45, "electronic_permittivity": 2.1, "refractive_index_at_589_nm": 1.46, "refractive_index_at_589_nm_by_polarisation": {"at 28° from a": 1.45, "along b": 1.45, "at 40° from c": 1.47}, "birefringence_at_long_wavelengths": 0.016, "birefringence_at_589_nm": 0.017, "abbe_number": 100, "onset_of_direct_absorption_at_1_per_μm_eV": 8.77, "onset_above_band_gap_eV": 0.18, "onset_of_direct_absorption_at_10_per_μm_eV": 9.29, "direct_absorption_at_589_nm_per_μm": 0, "efficiency_of_an_ideal_solar_cell_0.5_μm_thick_by_direct_absorption_percent": 0.0}, "structure": {"cell": {"a": 5.806, "b": 5.371, "c": 7.852, "beta": 101.95}, "sites": [["Y", "2a", 0.1629, 0, 0.1879], ["Ge", "2a", 0.3075, 0.0146, 0.7216], ["F", "2a", 0.076, 0.6618, 0.0301], ["F", "2a", 0.0644, 0.8047, 0.7106], ["F", "2a", 0.1122, 0.2795, 0.7065], ["F", "2a", 0.262, 0.0053, 0.4893], ["F", "2a", 0.3616, 0.0275, 0.9551], ["F", "2a", 0.4806, 0.2643, 0.2628], ["F", "2a", 0.4574, 0.7319, 0.2781]], "relaxed_in": "r²SCAN", "starting_structure": "a guess, made by putting other elements into another crystal's structure, and relaxing or resizing it with learned potentials"}, "ground_state": {"method": "r²SCAN", "program": "dft", "energy_above_hull_meV_per_atom": 11, "magnetic_order": "none"}, "notes_on_the_results": {"notes": ["Every transition is moved up by 1.48 eV, which makes the least direct gap 8.60 eV, as in HSE06. That is also its band gap.", "The transition across r²SCAN's least direct gap, at Γ, is weak: its Kane energy 2|p|²/m is 0.13 eV, as a mean over polarisations. The first transition at that point whose mean Kane energy is 1 eV or more lies 0.60 eV higher.", "Some polarisation reaches 1 per μm at 8.69 eV, and at 9.07 eV all of them do, a spread of 0.38 eV. The first polarisation lies at 38° from a and the last at 44° from a, 82° apart.", "Up to 16 eV, the mean ε₂, smoothed by 0.1 eV, has peaks of 1.3 at 10.4 eV and 4.5 at 13.5 eV.", "The remaining notes are on the crystal's structure and ground state.", "The crystal lies 11 meV per atom above another structure of this formula, one built by analogy with a form of YPtF₇, in space group P2_1/c."]}, "run_times": {"this_property": ["HSE06 single point with band energies (18 atoms, 24 k-points, bands at 4 k-points): 21 s on 16 vCPUs (AMD EPYC).", "r²SCAN single point with independent-particle optics (18 atoms, 72 k-points, 36-point k-mesh for the optics, 144 bands, k·p interpolation between the k-points): 68 s on 4 vCPUs (AMD EPYC).", "r²SCAN single point with independent-particle optics (18 atoms, 72 k-points, 1 k-point for the optics, 50 empty bands): 34 s on 4 vCPUs (AMD EPYC).", "Together these used 12 vCPU-minutes."]}}